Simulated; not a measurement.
{"subject": "A step of wet etching: the Hf–O bond of Hf(OH)₂F–OHf(OH)₃, attacked in water by HCl, with 3 further water molecules", "context": "The cluster is a free molecule that stands for one site of HfO₂, with no lattice to hold it. A metal starts with at most four neighbours here, fewer than it has in many solids, and so may react far more easily than its film. Its levels include its uptake of water, which is taken to be fast, so they aren't like for like with a nonmetal's. It can take up only the case's own few waters, which it shares with any second metal, so it may still have too few. The etchant is met in hydrochloric acid and the SC-2 clean. Clusters and etchants are crossed systematically, so this needn't be a workable etch, and one step's rate isn't a film's etch rate.", "cluster_smiles": "[OH][Hf]([OH])([OH])[O:2][Hf:1]([OH])([OH])[F]", "etchant_smiles": "[ClH:3]", "numbered_atoms": "1 is the centre, 2 leaves it, and 3 or an atom like it attacks. Protons on N, O, S and halogens are free to move, so the names are of the starting forms.", "total_charge": 0, "method": {"search": "A learned potential (OrbMol-v2), with a correction for the solvent that we fitted to DFT, searched at random for the complexes, intermediates and saddles, with protons passing directly or by way of the other molecules. It kept only paths on which the named etchant breaks the named bond, though a water may bind the centre too, and which leave the cluster's other bonds whole. So an attack by another of the molecules, on another bond or on a capping group may be faster. It also left out structures with a further bridge to a metal, which can be much lower. Most of that search ran on a quicker network that we taught to copy the potential, which then refined the lowest. A second search tried more of the waters on each metal, and other ways of sharing them and their protons, at the minima and saddles of the likelier paths, and a third did so again at those that then seemed to decide the barrier. DFT converged those that seemed clearly lower, and ωB97M-V chose among them. B3LYP-D4 binds each of a metal's ligands about 10 kJ/mol more weakly than ωB97M-V. That, and its liking for H₃O⁺, were then allowed for in choosing those forms, the paths and the side wells. All structures are closed shells, so no path by way of radicals, or of the solid's own electrons and holes, was searched.", "structures_and_vibrations": "B3LYP-D4 in PySCF, in a C-PCM continuum of water with SMD's radii (but at least 2 Å for metals), then converged the lowest candidates, followed each saddle downhill to both its ends by relaxations in short steps, and gave the vibrations, by differences of its forces. Its basis is def2-SVP on H to F, and def2-TZVP on heavier atoms without the main groups' f functions, with diffuse functions on N, chalcogens and halogens. Every structure, vibration and energy here is from DFT or beyond. ", "energies": "Final energies are single points by PySCF, in the def2-TZVPD basis with density fitting, in SMD's continuum of water at 25 °C, with SMD18's radii for Br and I and at least 2 Å for each metal. Elements past Kr have def2's scalar-relativistic core potentials, and there is no other relativity, no spin–orbit coupling and no counterpoise correction. The second continuum is C-PCM, with 1.2 times the van der Waals radii (1.32 Å for H, and at least 2.4 Å for metals) and no surface tensions. The values in a vacuum are on the same structures. There most ions with two or more negative charges don't bind their last electrons, which only the basis holds in. CCSD(T) is a composite estimate of its basis limit in a vacuum, with ωB97M-V's solvation energy added: Hartree–Fock in quadruple zeta, MP2's correlation extrapolated from triple and quadruple zeta (both by PySCF), and Psi4's DLPNO-CCSD(T) less its local MP2 in triple zeta, with its normal cut-offs, but for a tight one on pairs and looser ones on triples. The bases are jun-cc-pV(n+d)Z for H, B to F and Al to Cl, cc-pwCVnZ for the d block, and aug-cc-pwCVnZ less its highest diffuse shell for the heavier p block, with core potentials from Cu on. The d block's outer cores and the heavier p block's d shells are correlated, and other cores are frozen. On 14 small reactions of ours, the local approximation was 0.014 eV (0.6% of their mean size) from canonical CCSD(T) on average, and at most 0.04 eV (3%), and bound every complex a little too weakly.", "charges_and_bond_orders": "Charges, Wiberg's bond orders (both in intrinsic atomic orbitals) and frontier levels are ωB97M-V's in SMD. Atoms are numbered by their lines in that point's own structure, and angles are in degrees.", "free_energies": "A free energy adds to each method's energy the zero-point and thermal terms of a rigid rotor and harmonic oscillator, with Grimme's free-rotor entropy for soft modes, at 1 mol/L. Each state is the lowest arrangement that was found for it, with no symmetry number or entropy of conformers, so values are for one bond. Changes of conformer and of hydrogen bonds, the moves of protons away from an intermediate's centre or within the reactants' and products' complexes, and a metal's uptake of water are all taken to be fast.", "barriers_and_rates": "The barrier is the largest rise in free energy along the path, from the separate reactants, their complex, or any intermediate that is reached before that rise's top. B3LYP-D4, with estimated thermal terms, judges which minima off the path are so reached. But where such a minimum seemed deep enough to raise the barrier, and its way in lay within about 30 kJ/mol of that top, ωB97M-V at 25 °C settles it for all methods. Every method's barrier is along the path that is lowest by ωB97M-V, which needn't be its own lowest. Rates are Eyring's, with no tunnelling or recrossing. The continuum is that of pure water at 25 °C at every temperature, which is a rough stand-in for a hot or concentrated bath, and its own entropy is counted in the energy. Bringing molecules together costs a gas's entropy here, so a barrier from the separate reactants probably grows too fast with temperature, by roughly 15 kJ/mol in 100 K, and these rates give no reliable activation energy."}, "known_errors": "These calculations missed their check against measurements, in every method. On 31 measured rates of molecules in water, ωB97M-V's barriers are 13 kJ/mol (17%) off on average, which is over a hundredfold in rate. It orders 49 of 53 clearly different pairs of molecules' rates rightly, but its differences are about as far off as the measured ones are large. Against 19 etch rates of Si, Ge and their compounds, each taken as one site's barrier, it's 27 kJ/mol (30%) off, and orders only 16 of 21 clear pairs rightly, so it doesn't predict selectivities. Its 22 activation energies are 30 kJ/mol (51%) too low on average. No molecule tested an oxidation, fluoride's attack on Si, or any bond of Si or Ge but Si–O, and nothing tested HfO₂, ZrO₂, a low-k film or any III–V compound but AlN. For metals, ωB97M-V's barriers are 15 kJ/mol (29%) too low on average for eight exchanges on dissolved Al and Ga. Against nine etch rates of metals' oxides they are 44 (54%) too low, and order only 8 of 14 clear pairs rightly. In our own tests, three new searches in place of the one, with an earlier and less thorough way of following them up, moved 102 barriers by 4 kJ/mol (6%) on average, 13 of them by over 10, and by at most 26. Converging and vibrating the structures again in a triple-zeta basis on every atom moved 21 smaller cases' barriers by 1.2 kJ/mol (1.4%) on average, and by at most 4. The forces leave out the grid's response. Adding it, on a finer grid, moved 34 structures' free energies by 0.3 kJ/mol on average (0.4% of a typical barrier), and by at most 3.", "separate_reactants": {"about": "The zero of every level is the cluster alone at 1 mol/L, and the etchant together with its waters at 1 mol/L, each in the continuum. That leaves out the coming together of Cl⁻ and H₃O⁺ from a dilute bath, whose free energy is +22 kJ/mol by ωB97M-V at 1 mol/L, from three waters round each. Its metal has taken up no more water there, so the other levels include any that it then binds.", "cluster": {"centre": "Hf6", "centre's_charge": 1.92, "centre's_neighbours": [{"atoms": "Hf6–O5", "group": "O(Hf), which leaves", "length_ang": 1.962, "bond_order": 0.92, "charge": -0.86, "hydrogen_bonds_accepted": 0}, {"atoms": "Hf6–O7", "group": "OH", "length_ang": 1.98, "bond_order": 0.88, "charge": -0.89, "hydrogen_bonds_accepted": 0, "angle_from_the_leaving_atom": 102}, {"atoms": "Hf6–O8", "group": "OH", "length_ang": 1.989, "bond_order": 0.87, "charge": -0.87, "hydrogen_bonds_accepted": 0, "angle_from_the_leaving_atom": 111}, {"atoms": "Hf6–F9", "group": "F", "length_ang": 1.979, "bond_order": 0.7, "charge": -0.58, "hydrogen_bonds_accepted": 0, "angle_from_the_leaving_atom": 111}], "highest_filled_eV": -11.003, "lowest_empty_eV": 0.509, "imaginary_modes_counted_as_real_per_cm": ["34i"]}, "etchant_with_its_waters": {"molecules": "Cl⁻ + H₃O⁺ + 2 H₂O", "highest_filled_eV": -9.665}}, "mechanism": "binding first: the metal takes a new group, beside its waters or in place of one, and the bond breaks afterwards", "lowest_path_found": [{"point": "the reactants' complex", "molecules": "Hf₂H₁₂O₉F⁺ + Cl⁻", "free_energy_at_25_C_kJ_per_mol": {"ωB97M-V": -126.1, "PBE0-D3(BJ)": -98.7, "r²SCAN-D4": -110.7, "LC-ωPBE-D3(BJ)": -120.6, "ωB97M-V in C-PCM": -157.6}, "energy_without_thermal_terms_by_ωB97M-V_kJ_per_mol": -193.9, "centre": "Hf6", "centre's_charge": 1.81, "centre's_neighbours": [{"atoms": "Hf6–O5", "group": "OH(Hf), which leaves", "length_ang": 2.145, "bond_order": 0.5, "charge": -0.81, "hydrogen_bonds_accepted": 0}, {"atoms": "Hf6–O7", "group": "OH₂", "length_ang": 2.303, "bond_order": 0.33, "charge": -0.7, "hydrogen_bonds_accepted": 0, "angle_from_the_leaving_atom": 83}, {"atoms": "Hf6–O8", "group": "OH", "length_ang": 2.04, "bond_order": 0.72, "charge": -0.83, "hydrogen_bonds_accepted": 1, "angle_from_the_leaving_atom": 90}, {"atoms": "Hf6–F9", "group": "F", "length_ang": 1.99, "bond_order": 0.69, "charge": -0.57, "hydrogen_bonds_accepted": 0, "angle_from_the_leaving_atom": 164}, {"atoms": "Hf6–O12", "group": "OH", "length_ang": 1.986, "bond_order": 0.9, "charge": -0.84, "hydrogen_bonds_accepted": 0, "angle_from_the_leaving_atom": 94}, {"atoms": "Hf6–O13", "group": "OH₂", "length_ang": 2.278, "bond_order": 0.34, "charge": -0.72, "hydrogen_bonds_accepted": 0, "angle_from_the_leaving_atom": 83}], "imaginary_modes_counted_as_real_per_cm": ["12i"]}, {"point": "saddle 1", "what": "Between the two ends of its descents, Hf6–Cl10 forms.", "unstable_mode_per_cm": "45i", "that_mode_mostly_changes": ["Hf6–Cl10"], "free_energy_at_25_C_kJ_per_mol": {"ωB97M-V": -112.7, "PBE0-D3(BJ)": -80.7, "r²SCAN-D4": -95.5, "LC-ωPBE-D3(BJ)": -105.8, "ωB97M-V in C-PCM": -146.0}, "energy_without_thermal_terms_by_ωB97M-V_kJ_per_mol": -179.6, "centre": "Hf6", "centre's_charge": 1.82, "centre's_neighbours": [{"atoms": "Hf6–O5", "group": "OH(Hf), which leaves", "length_ang": 2.123, "bond_order": 0.53, "charge": -0.81, "hydrogen_bonds_accepted": 0}, {"atoms": "Hf6–O7", "group": "OH", "length_ang": 1.987, "bond_order": 0.89, "charge": -0.85, "hydrogen_bonds_accepted": 0, "angle_from_the_leaving_atom": 116}, {"atoms": "Hf6–O8", "group": "OH", "length_ang": 1.994, "bond_order": 0.86, "charge": -0.87, "hydrogen_bonds_accepted": 0, "angle_from_the_leaving_atom": 136}, {"atoms": "Hf6–F9", "group": "F", "length_ang": 1.982, "bond_order": 0.7, "charge": -0.57, "hydrogen_bonds_accepted": 0, "angle_from_the_leaving_atom": 92}, {"atoms": "Hf6–Cl10", "group": "Cl", "length_ang": 3.41, "bond_order": 0.13, "charge": -0.71, "hydrogen_bonds_accepted": 2, "angle_from_the_leaving_atom": 75}, {"atoms": "Hf6–O12", "group": "OH₂", "length_ang": 2.236, "bond_order": 0.38, "charge": -0.71, "hydrogen_bonds_accepted": 0, "angle_from_the_leaving_atom": 80}]}, {"point": "intermediate 1", "what": "an intermediate with the bond whole, and a new group other than water on the metal", "molecules": "Hf₂H₁₂O₉ClF", "free_energy_at_25_C_kJ_per_mol": {"ωB97M-V": -157.4, "PBE0-D3(BJ)": -120.9, "r²SCAN-D4": -136.6, "LC-ωPBE-D3(BJ)": -152.8, "ωB97M-V in C-PCM": -213.4}, "energy_without_thermal_terms_by_ωB97M-V_kJ_per_mol": -219.5, "centre": "Hf6", "centre's_charge": 1.67, "centre's_neighbours": [{"atoms": "Hf6–O5", "group": "OH(Hf), which leaves", "length_ang": 2.187, "bond_order": 0.45, "charge": -0.82, "hydrogen_bonds_accepted": 0}, {"atoms": "Hf6–O7", "group": "OH", "length_ang": 1.989, "bond_order": 0.9, "charge": -0.84, "hydrogen_bonds_accepted": 0, "angle_from_the_leaving_atom": 169}, {"atoms": "Hf6–O8", "group": "OH", "length_ang": 2.064, "bond_order": 0.66, "charge": -0.84, "hydrogen_bonds_accepted": 1, "angle_from_the_leaving_atom": 83}, {"atoms": "Hf6–F9", "group": "F", "length_ang": 1.989, "bond_order": 0.69, "charge": -0.57, "hydrogen_bonds_accepted": 0, "angle_from_the_leaving_atom": 94}, {"atoms": "Hf6–Cl10", "group": "Cl", "length_ang": 2.567, "bond_order": 0.62, "charge": -0.59, "hydrogen_bonds_accepted": 0, "angle_from_the_leaving_atom": 84}, {"atoms": "Hf6–O12", "group": "OH₂", "length_ang": 2.253, "bond_order": 0.37, "charge": -0.73, "hydrogen_bonds_accepted": 0, "angle_from_the_leaving_atom": 83}]}, {"point": "saddle 2", "what": "Between the two ends of its descents, Hf6–O5 breaks.", "unstable_mode_per_cm": "108i", "that_mode_mostly_changes": ["O5–Hf6"], "free_energy_at_25_C_kJ_per_mol": {"ωB97M-V": -100.1, "PBE0-D3(BJ)": -71.0, "r²SCAN-D4": -85.6, "LC-ωPBE-D3(BJ)": -96.3, "ωB97M-V in C-PCM": -144.1}, "energy_without_thermal_terms_by_ωB97M-V_kJ_per_mol": -157.4, "centre": "Hf6", "centre's_charge": 1.73, "centre's_neighbours": [{"atoms": "Hf6–O5", "group": "OH(Hf), which leaves", "length_ang": 3.27, "bond_order": 0.05, "charge": -0.81, "hydrogen_bonds_accepted": 0}, {"atoms": "Hf6–O7", "group": "OH", "length_ang": 2.061, "bond_order": 0.66, "charge": -0.84, "hydrogen_bonds_accepted": 1, "angle_from_the_leaving_atom": 89}, {"atoms": "Hf6–O8", "group": "OH", "length_ang": 1.969, "bond_order": 0.94, "charge": -0.83, "hydrogen_bonds_accepted": 0, "angle_from_the_leaving_atom": 167}, {"atoms": "Hf6–F9", "group": "F", "length_ang": 1.996, "bond_order": 0.67, "charge": -0.59, "hydrogen_bonds_accepted": 0, "angle_from_the_leaving_atom": 72}, {"atoms": "Hf6–Cl10", "group": "Cl", "length_ang": 2.557, "bond_order": 0.62, "charge": -0.57, "hydrogen_bonds_accepted": 1, "angle_from_the_leaving_atom": 68}, {"atoms": "Hf6–O12", "group": "OH", "length_ang": 2.064, "bond_order": 0.66, "charge": -0.86, "hydrogen_bonds_accepted": 1, "angle_from_the_leaving_atom": 74}]}, {"point": "the products' complex", "molecules": "HfH₆O₄ClF + HfH₆O₅", "free_energy_at_25_C_kJ_per_mol": {"ωB97M-V": -106.1, "PBE0-D3(BJ)": -81.6, "r²SCAN-D4": -93.6, "LC-ωPBE-D3(BJ)": -105.6, "ωB97M-V in C-PCM": -156.3}, "energy_without_thermal_terms_by_ωB97M-V_kJ_per_mol": -170.6, "centre": "Hf6", "centre's_charge": 1.66, "centre's_neighbours": [{"atoms": "Hf6–O5", "group": "OH(Hf), which leaves", "length_ang": 6.246, "bond_order": 0, "charge": -0.81, "hydrogen_bonds_accepted": 0}, {"atoms": "Hf6–O7", "group": "OH₂", "length_ang": 2.248, "bond_order": 0.37, "charge": -0.71, "hydrogen_bonds_accepted": 0}, {"atoms": "Hf6–O8", "group": "OH", "length_ang": 1.992, "bond_order": 0.88, "charge": -0.85, "hydrogen_bonds_accepted": 0}, {"atoms": "Hf6–F9", "group": "F", "length_ang": 2.009, "bond_order": 0.65, "charge": -0.59, "hydrogen_bonds_accepted": 0}, {"atoms": "Hf6–Cl10", "group": "Cl", "length_ang": 2.503, "bond_order": 0.72, "charge": -0.53, "hydrogen_bonds_accepted": 0}, {"atoms": "Hf6–O12", "group": "OH₂", "length_ang": 2.205, "bond_order": 0.41, "charge": -0.71, "hydrogen_bonds_accepted": 0}, {"atoms": "Hf6–O13", "group": "OH", "length_ang": 2.067, "bond_order": 0.66, "charge": -0.85, "hydrogen_bonds_accepted": 1}]}], "barrier": {"at_25_C_kJ_per_mol": {"ωB97M-V": 57.3, "PBE0-D3(BJ)": 49.9, "r²SCAN-D4": 51.0, "LC-ωPBE-D3(BJ)": 56.5, "ωB97M-V in C-PCM": 69.3}, "range_over_the_methods_kJ_per_mol": 19.4, "that_range_as_percent_of_ωB97M-V's_barrier": 34, "by_ωB97M-V_it_runs": "from intermediate 1 to saddle 2", "its_parts_by_ωB97M-V_kJ_per_mol": {"energy_in_a_vacuum": 78.2, "the_continuum": -16.1, "zero_point_energy": -3.9, "thermal_enthalpy": -0.6, "minus_T_times_entropy": -0.2}, "the_same_rise_by_the_structures'_B3LYP-D4_kJ_per_mol": 47.4}, "rates": [{"celsius": 25, "barrier_by_ωB97M-V_kJ_per_mol": 57.3, "log10_of_the_rate_per_second_with_1_mol_per_L_of_etchant_with_its_parts_together": {"ωB97M-V": 2.8, "PBE0-D3(BJ)": 4.0, "r²SCAN-D4": 3.9, "LC-ωPBE-D3(BJ)": 2.9, "ωB97M-V in C-PCM": 0.7}}, {"celsius": 80, "barrier_by_ωB97M-V_kJ_per_mol": 57.4, "log10_of_the_rate_per_second_with_1_mol_per_L_of_etchant_with_its_parts_together": {"ωB97M-V": 4.4, "PBE0-D3(BJ)": 5.5, "r²SCAN-D4": 5.3, "LC-ωPBE-D3(BJ)": 4.5, "ωB97M-V in C-PCM": 2.6}}], "net_reaction": {"about": "That bond's reaction with the neutral reagent, between separate molecules in the continuum with no explicit water, each at 1 mol/L but for water, which is pure. Against eight measured equilibria, ωB97M-V's net reactions are 28 kJ/mol (109%) too favourable for the four in which HF replaces a borate's OH, and 6 (47%) off on average for the rest.", "smiles": "Cl + [OH][Hf]([OH])([OH])[O][Hf]([OH])([OH])[F] >> [OH][Hf]([OH])([F])[Cl] + [OH][Hf]([OH])([OH])[OH]", "free_energy_at_25_C_kJ_per_mol": {"ωB97M-V": -29.3, "PBE0-D3(BJ)": -31.6, "r²SCAN-D4": -29.2, "LC-ωPBE-D3(BJ)": -28.6, "CCSD(T)": -22.2, "ωB97M-V in C-PCM": -33.4}, "energy_without_thermal_terms_by_ωB97M-V_kJ_per_mol": -13.3}, "other_saddles_or_held_points": {"about": "These are the structures' own B3LYP-D4 energies, with no thermal terms, above the reactants' complex. None is on the paths above.", "list": [{"between": ["the products' complex", "an intermediate with the bond whole, and a new group other than water on the metal"], "is_a_saddle": true, "energy_kJ_per_mol": 37.7, "changing_bonds_ang": ["O–Hf 3.05"]}, {"between": ["intermediate 1", "an intermediate with the bond whole, and a new group other than water on the metal"], "is_a_saddle": true, "energy_kJ_per_mol": 54.8, "changing_bonds_ang": ["O–H 1.26", "O–H 1.62", "O–H 1.17"]}]}, "starts_in_the_search": 11121, "series": ["M(OH)₂F–OM(OH)₃, in which what changes is the element M", "Hf(OH)₂F–OHf(OH)₃ with each etchant"], "structures_ang": {"the separate cluster": ["O 1.640 -1.171 -0.438", "Hf 0.904 -0.185 1.151", "O 0.661 -1.398 2.707", "O 2.119 1.329 1.581", "O -0.874 0.432 0.547", "Hf -1.859 0.207 -1.135", "O -0.525 -0.728 -2.261", "O -2.336 1.966 -1.932", "F -3.474 -0.909 -0.883", "H 2.053 -2.045 -0.393", "H 1.219 -1.439 3.496", "H 1.900 2.271 1.595", "H 0.303 -0.984 -1.795", "H -1.731 2.655 -2.241"], "the reactants' complex": ["O -2.777 -0.550 -1.560", "Hf -0.880 -1.172 -1.418", "O -1.044 -2.723 -2.626", "O 0.295 0.132 -2.395", "O -0.738 -0.069 0.429", "Hf 0.908 0.736 1.544", "O -0.313 2.680 1.366", "O 1.923 -1.017 1.304", "F 2.400 1.884 2.190", "Cl -3.215 1.818 0.711", "O 0.371 -2.497 -0.145", "O 0.059 0.393 3.306", "O 1.597 1.433 -0.512", "H -3.094 0.187 -1.002", "H -0.974 -3.672 -2.780", "H 0.704 -0.043 -3.255", "H 0.003 3.322 0.709", "H 2.824 -1.033 0.947", "H -1.576 0.433 0.584", "H 1.041 -2.013 0.451", "H -1.280 2.540 1.167", "H -0.789 0.000 3.549", "H 0.827 -3.238 -0.575", "H 2.550 1.494 -0.683", "H 1.179 0.977 -1.305"], "saddle 1": ["O -0.775 -0.076 3.524", "Hf -0.582 -0.644 1.639", "O -1.595 -2.358 1.805", "O 1.355 -1.305 1.571", "O -0.621 -0.813 -0.556", "Hf 0.510 -0.076 -2.195", "O 1.400 -1.457 -3.312", "O 1.376 1.655 -2.673", "F -1.099 -0.023 -3.352", "Cl -1.311 2.591 -1.101", "O 0.386 1.407 1.137", "O 2.158 -0.456 -0.732", "O -2.398 0.632 1.080", "H -0.795 0.698 4.098", "H -1.669 -3.054 1.138", "H 1.964 -1.157 2.309", "H 1.033 -1.759 -4.156", "H 0.994 2.483 -2.343", "H -1.407 -1.310 -0.839", "H -0.069 1.929 0.424", "H -2.239 1.280 0.345", "H 1.959 -0.811 0.201", "H 2.923 0.136 -0.682", "H -2.818 1.131 1.799", "H 1.319 1.356 0.873"], "intermediate 1": ["O -3.131 -0.930 -0.177", "Hf -1.298 -0.947 0.619", "O -1.310 0.887 1.523", "O -1.667 -2.041 2.264", "O -0.300 0.004 -1.062", "Hf 1.309 1.442 -1.418", "O 2.623 2.935 -1.436", "O 2.389 0.175 -0.198", "F 1.908 0.587 -3.111", "Cl -0.491 2.746 -2.702", "O -1.032 -2.867 -0.667", "O 0.486 2.388 0.454", "O 0.855 -1.448 1.023", "H -3.593 -1.568 -0.735", "H -1.458 0.989 2.473", "H -1.054 -2.418 2.908", "H 2.821 3.739 -0.942", "H 3.158 0.511 0.286", "H -0.879 -0.049 -1.840", "H -0.230 -3.392 -0.512", "H 1.120 -1.618 1.939", "H 0.248 3.327 0.466", "H -0.252 1.870 0.929", "H 1.547 -0.823 0.596", "H -1.770 -3.499 -0.681"], "saddle 2": ["O 2.733 -0.773 -2.017", "Hf 1.294 -1.052 -0.656", "O 0.355 -2.411 -2.290", "O 2.114 -2.620 0.302", "O 1.697 0.415 0.605", "Hf -0.971 1.904 1.770", "O -2.072 0.248 1.230", "O -2.293 3.088 2.623", "F -0.212 0.793 3.243", "Cl 1.108 3.381 1.964", "O -0.632 -1.692 0.336", "O -0.911 2.351 -0.245", "O -0.182 0.325 -1.636", "H 2.946 -1.267 -2.820", "H -0.306 -3.063 -2.006", "H 1.737 -3.103 1.049", "H -2.785 0.380 0.587", "H -2.853 3.736 2.172", "H 1.916 1.347 0.733", "H -0.572 -2.381 1.016", "H -0.507 1.141 -1.110", "H -0.409 3.119 -0.552", "H 0.967 -2.882 -2.879", "H -0.939 -0.035 -2.124", "H -1.226 -0.948 0.706"], "the products' complex": ["O -0.787 -1.260 -1.334", "Hf -2.278 0.191 -0.477", "O -1.015 1.556 -1.331", "O -1.611 -0.567 1.311", "O -3.540 1.470 0.299", "Hf 2.550 0.106 0.543", "O 1.031 1.741 0.270", "O 3.693 -1.430 1.095", "F 3.010 1.239 2.137", "Cl 4.257 1.295 -0.849", "O -3.568 -0.916 -1.556", "O 0.899 -0.863 1.639", "O 1.700 -0.653 -1.181", "H -0.898 -2.209 -1.172", "H -0.678 1.413 -2.228", "H -2.032 -0.251 2.124", "H 0.246 1.702 -0.370", "H 3.725 -2.324 0.729", "H -4.155 2.084 0.710", "H -4.520 -0.774 -1.461", "H 0.838 2.407 0.946", "H -0.113 -0.732 1.509", "H 1.044 -1.756 1.987", "H 0.213 -1.047 -1.265", "H 1.989 -0.422 -2.074"]}, "run_times": ["search by a learned potential (OrbMol-v2) plus a model of solvation (25 atoms): 701 s on 32 vCPUs (AMD EPYC).", "convergence of saddles, with the descents to their ends, by B3LYP-D4 in C-PCM water, in PySCF, 5 runs (25 atoms): 975 to 2,223 s each on 16 vCPUs (AMD EPYC, Intel Xeon).", "relaxation of the lowest candidates by B3LYP-D4 in C-PCM water, in PySCF, 3 runs (25 atoms): 650 to 783 s each on 16 vCPUs (AMD EPYC).", "search by a learned potential (OrbMol-v2) plus a model of solvation, 6 runs (11 to 25 atoms): 124 to 1,673 s each on 16 vCPUs (AMD EPYC, Intel Xeon).", "vibrations by B3LYP-D4 in C-PCM water, in PySCF, 5 runs (25 atoms): 616 to 961 s each on 32 vCPUs (AMD EPYC, Intel Xeon).", "def2-TZVPD single points in PySCF, in four functionals in SMD water, and in ωB97M-V also in C-PCM and a vacuum, 6 runs (25 atoms): 738 to 1,040 s each on 8 vCPUs (AMD EPYC, Intel Xeon).", "relaxation of the lowest candidates by B3LYP-D4 in C-PCM water, in PySCF (14 atoms): 360 s on 8 vCPUs (AMD EPYC).", "vibrations by B3LYP-D4 in C-PCM water, in PySCF (14 atoms): 336 s on 16 vCPUs (AMD EPYC).", "relaxation of the lowest candidates by B3LYP-D4 in C-PCM water, in PySCF, 4 runs (2 to 11 atoms): 16 to 324 s each on 4 vCPUs (AMD EPYC).", "vibrations by B3LYP-D4 in C-PCM water, in PySCF, 4 runs (2 to 11 atoms): 7 to 174 s each on 4 vCPUs (AMD EPYC, Intel Xeon).", "search by a learned potential (OrbMol-v2) plus a model of solvation, 3 runs (2 to 9 atoms): 9 to 290 s each on 4 vCPUs (AMD EPYC).", "def2-TZVPD single points in PySCF, in four functionals in SMD water, and in ωB97M-V also in C-PCM and a vacuum, 5 runs (2 to 14 atoms): 9 to 405 s each on 4 vCPUs (AMD EPYC, Intel Xeon)."]}